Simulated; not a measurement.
{"material": "BeO with Zn on 25% of the cation sites, stress-free", "series": ["BeO with n Zn on cation sites, in a cell of 48 formula units, stress-free: the number n changes"], "method": "Plane-wave PAW DFT in our DFT code, with static nuclei, in a neutral periodic cell of 48 formula units, Be36Zn12O48. Structures were searched with the learned potential PET-MAD, which also proposed the steps, and relaxed on r²SCAN+rVV10's forces at the k-point (¼, ¼, ¼). Values in r²SCAN, PBEsol and LDA are each relaxed again in that functional, on its own lattice, and HSE06's are single points on the r²SCAN+rVV10 structures. Energies, gaps and charges are taken on four k-points that include Γ, after a search for lower electronic states, which also tries spin in the main method, and in the others if the gap is narrow. A gap is between the last filled and the first empty level there, a defect's included. The smooth cutoff is centred at 570 eV, or 510 eV in HSE06. The cell's size and c/a are free, and it keeps its hexagonal shape. The cations are in one fixed quasi-random arrangement. Coordinations are Hoppe's effective ones, with their weighted bond lengths. The dopants' and vacancies' sites aren't searched again in the reversed state, so it can differ in energy. Uniform reversal is a climbing elastic band on which the columns of atoms along c are held in step. The atoms are otherwise free. A barrier is its top over the starting state. That top wasn't tested for a second unstable direction, so a lower way may lie beside it. The polarisation is half the charge that a reversal moves along c, by Berry phases. Those phases, and the images' and the reversed state's energies, are at (¼, ¼, ¼). The steepest slope is the field along c at which the band's own path would run downhill throughout. Nothing is relaxed in a field, so it only estimates the intrinsic coercive field. Real films switch by nuclei and moving walls, at lower fields. The free path holds no atoms, and its barrier depends on the cell's size. It was searched with PET-MAD, on which its way between the saddles rests. The other methods have only the saddle that is highest in the main one.", "known_errors": ["The checks against measurements give mean differences, for r²SCAN+rVV10 unless another method is named. Our marks were set beforehand. A value's is in brackets, and changes between compositions or stresses have to be within 50% of their size, with 80% going the right way.", "The polarisation, against the remanent one of AlScN, AlBN, AlYN, AlGdN, GaScN and ZnMgO films: 7% off on 15 values (mark 10%); the changes are 37% off; 6 of 6 go the right way. This met our marks.", "The steepest slope of a uniform reversal's energy against its polarisation, in stress-free cells, against alloy films' coercive fields: 4.0 times as large on 9 values (mark 50%). This missed our marks. In clamped AlScN it's 6 times. Films switch by nuclei and moving walls.", "That slope's relative changes, against those of coercive fields: the changes are 39% off; 12 of 14 go the right way. This met our marks.", "Barriers have no measured values. Other dopants weren't checked, nor the effects of vacancies.", "VASP's r²SCAN+rVV10 differs by 1% on 6 barriers (of 228 meV per formula unit on average).", "In undoped crystals, on 24 barriers (of 409 meV per formula unit on average), the differences from the RPA are 3% for r²SCAN+rVV10, 4% for r²SCAN, 8% for PBEsol, 4% for LDA and 2% for HSE06.", "The free path is searched twice, the second time harder, and the lower sound one is kept. ", "Our DFT code warns that the Berry phases' mesh is coarse, but 2×2×4 k-points changed 7 polarisations by 0.2% at most.", "Another quasi-random arrangement of the dopants changed 12 uniform barriers by 4% on average, and 19 meV per formula unit at most."], "starting_state": {"r²SCAN+rVV10": {"a_A": 2.825, "c_A": 4.573, "c_over_a": 1.619, "mean_u": 0.3786, "least_and_most_buckling_of_a_column_A": [0.33, 0.67], "volume_per_cation_site_A3": 15.8, "by_element": {"Be": {"coordination": 3.9, "bond_A": 1.665, "bader_charge_e": 1.76}, "Zn": {"coordination": 4.0, "bond_A": 1.924, "bader_charge_e": 1.29}, "O": {"coordination": 3.5, "bond_A": 1.69, "bader_charge_e": -1.64}}}, "gap_eV": {"r²SCAN+rVV10": 4.6, "HSE06": 5.94}}, "uniform_reversal": {"by the layered hexagonal structure": {"motion": "Each buckled layer flattens, and buckles the other way.", "barrier_meV_per_formula_unit": {"r²SCAN+rVV10": 264.4, "r²SCAN": 245.4, "PBEsol": 262.6, "LDA": 290.6, "HSE06": 237.6}, "polarisation_uC_per_cm2": {"r²SCAN+rVV10": 111.7, "r²SCAN": 111.2, "PBEsol": 111.5, "LDA": 114.2}, "steepest_slope_as_a_field_there_and_back_MV_per_cm": {"r²SCAN+rVV10": [40.0, 39.3], "r²SCAN": [41.2, 40.6], "PBEsol": [39.3, 38.1], "LDA": [43.2, 41.2]}, "reversed_state's_energy_meV_per_formula_unit": {"r²SCAN+rVV10": 2.5, "r²SCAN": 2.6, "PBEsol": 2.1, "LDA": 2.1}, "r²SCAN+rVV10": {"anions'_mean_travel_against_the_cations_A": 1.11, "effective_charge_of_an_anion_over_that_travel_e": -1.98, "images": {"charge_switched_uC_per_cm2": [0.0, 2.9, 13.3, 29.6, 52.3, 79.9, 110.1, 140.3, 167.9, 190.8, 208.3, 219.8, 223.4], "energy_meV_per_formula_unit": [0.0, 8.8, 46.1, 109.2, 183.1, 241.7, 264.5, 241.9, 187.5, 119.8, 54.4, 12.8, 2.5], "largest_force_left_eV_per_A": 0.07}}, "top": {"r²SCAN+rVV10": {"a_A": 2.843, "c_A": 5.02, "c_over_a": 1.766, "mean_u": 0.498, "least_and_most_buckling_of_a_column_A": [-0.01, 0.02], "volume_per_cation_site_A3": 17.57, "by_element": {"Be": {"coordination": 3.0, "bond_A": 1.576, "bader_charge_e": 1.76}, "Zn": {"coordination": 3.3, "bond_A": 1.883, "bader_charge_e": 1.3}, "O": {"coordination": 2.5, "bond_A": 1.593, "bader_charge_e": -1.65}}}, "gap_eV": {"r²SCAN+rVV10": 3.96, "HSE06": 5.33}}}}, "lowest_free_path_found": {"search": "PET-MAD relaxed 10 paths, towards 1 reversed state. The one that was kept, by its r²SCAN+rVV10 top, began as the route by the layered hexagonal structure, taken by single columns. It has 21 high summits in PET-MAD, of which r²SCAN+rVV10 refined 1.", "barrier_meV_per_formula_unit": {"r²SCAN+rVV10": 57.1, "r²SCAN": 52.1, "PBEsol": 53.9, "LDA": 60.4, "HSE06": 46.8}, "r²SCAN+rVV10": {"barrier_eV_per_cell": 2.74, "barrier_over_the_lowest_uniform_one": 0.22, "columns_at_the_top": {"under a fifth of the way": 6, "on their way": 1, "over four fifths of the way": 17}}, "top": {"r²SCAN+rVV10": {"a_A": 2.825, "c_A": 4.693, "c_over_a": 1.661, "mean_u": 0.5563, "least_and_most_buckling_of_a_column_A": [-0.72, 0.68], "volume_per_cation_site_A3": 16.22, "by_element": {"Be": {"coordination": 3.9, "bond_A": 1.658, "bader_charge_e": 1.76}, "Zn": {"coordination": 4.0, "bond_A": 1.92, "bader_charge_e": 1.29}, "O": {"coordination": 3.4, "bond_A": 1.681, "bader_charge_e": -1.64}}}, "gap_eV": {"r²SCAN+rVV10": 4.49, "HSE06": 5.8}}}, "changes": {"from": "BeO, stress-free", "the barrier to uniform reversal by the layered hexagonal structure, in meV per formula unit": {"r²SCAN+rVV10": -38.4, "r²SCAN": -27.6, "PBEsol": -34.9, "HSE06": -49.1, "methods_agree_on_the_sign": "yes among these, but there is no value in LDA", "note": "The other case's record lists a doubt on this."}, "the barrier on the lowest free path found, in meV per formula unit": {"r²SCAN+rVV10": -5.2, "r²SCAN": -6.8, "PBEsol": -6.3, "LDA": -5.8, "HSE06": -9.8, "methods_agree_on_the_sign": "yes"}, "the polarisation that reverses by the layered hexagonal structure, in μC/cm²": {"r²SCAN+rVV10": -12.7, "r²SCAN": -12.8, "PBEsol": -12.3, "LDA": -12.3, "methods_agree_on_the_sign": "yes"}}, "r²SCAN+rVV10_structure_at_the_top_by_the_layered_hexagonal_structure": {"cell_A": [[8.529, 0.0, 0.0], [0.0, 9.848, 0.0], [0.0, 0.0, 10.04]], "fractional_positions": {"Be": "0.9939 0.0110 0.9754; 0.1489 0.2631 0.9614; 0.0004 0.1600 0.2386; 0.1647 0.4067 0.2450; 0.9902 0.9984 0.4651; 0.1544 0.2507 0.4781; 0.9849 0.1698 0.7032; 0.1433 0.4183 0.6928; 0.9958 0.4946 0.9746; 0.0079 0.6766 0.2245; 0.1617 0.9260 0.2154; 0.9904 0.5020 0.4624; 0.1564 0.7532 0.4682; 0.9891 0.6687 0.7152; 0.1525 0.9174 0.7241; 0.3253 0.1678 0.2233; 0.4908 0.3928 0.2245; 0.5114 0.2488 0.4885; 0.3286 0.4977 0.9613; 0.5063 0.7320 0.9762; 0.4968 0.9299 0.2305; 0.5091 0.7545 0.4640; 0.5155 0.9115 0.7064; 0.8439 0.2558 0.9825; 0.6653 0.1578 0.2259; 0.6763 0.0001 0.4676; 0.8310 0.2472 0.4590; 0.6828 0.1599 0.7203; 0.8405 0.4199 0.7147; 0.6718 0.5056 0.9718; 0.8350 0.7433 0.9822; 0.8396 0.9213 0.2301; 0.6766 0.4985 0.4661; 0.8365 0.7510 0.4579; 0.6873 0.6748 0.7133; 0.8397 0.9185 0.7119", "Zn": "0.1552 0.7511 0.9729; 0.3430 0.0073 0.9609; 0.5072 0.2579 0.9586; 0.3305 0.9991 0.4771; 0.3196 0.1648 0.7159; 0.5112 0.4224 0.7173; 0.3283 0.6552 0.2209; 0.3337 0.4983 0.4770; 0.3331 0.6782 0.7207; 0.6747 0.9890 0.9752; 0.8410 0.4145 0.2210; 0.6680 0.6659 0.2267", "O": "0.0008 0.0030 0.2267; 0.1607 0.2448 0.2331; 0.9950 0.1619 0.4670; 0.1361 0.4078 0.4664; 0.9962 0.0080 0.7123; 0.1311 0.2614 0.7052; 0.9972 0.1745 0.9730; 0.1619 0.4230 0.9702; 0.0287 0.5157 0.2272; 0.1524 0.7685 0.2051; 0.9989 0.6649 0.4658; 0.1382 0.9086 0.4687; 0.9941 0.5066 0.7076; 0.1360 0.7602 0.7332; 0.9736 0.6466 0.9714; 0.1465 0.9375 0.9680; 0.3287 0.0072 0.2261; 0.4958 0.2346 0.2150; 0.3332 0.1943 0.4879; 0.5311 0.4071 0.4899; 0.3334 0.9686 0.7106; 0.5253 0.2310 0.7272; 0.3054 0.1908 0.9495; 0.5018 0.4458 0.9480; 0.3331 0.4663 0.2448; 0.4928 0.7776 0.2325; 0.3315 0.6945 0.4686; 0.5272 0.9123 0.4765; 0.3050 0.4884 0.6949; 0.5323 0.7536 0.7051; 0.3470 0.6534 0.9727; 0.4993 0.8835 0.9577; 0.6667 0.9974 0.2201; 0.8326 0.2240 0.2342; 0.6679 0.1621 0.4656; 0.8332 0.4153 0.4537; 0.6774 0.9984 0.7206; 0.8297 0.2559 0.7051; 0.6957 0.1744 0.9772; 0.8331 0.4153 0.9812; 0.6355 0.4794 0.2117; 0.8558 0.7624 0.2322; 0.6709 0.6621 0.4549; 0.8323 0.9161 0.4620; 0.6997 0.5184 0.7241; 0.8390 0.7589 0.7054; 0.6723 0.6656 0.9850; 0.8630 0.8988 0.9777"}}, "run_times": ["one route's r²SCAN+rVV10 relaxations and elastic bands in our DFT code, with starts and steps from PET-MAD (96 atoms): 687 s on 8 vCPUs (AMD EPYC 9755).", "a search for paths with PET-MAD, and its r²SCAN+rVV10 saddles in our DFT code, 2 runs (96 atoms): 2,197 to 5,647 s each on 16 vCPUs (AMD EPYC 9755).", "r²SCAN+rVV10 single points in our DFT code, with a search for lower electronic states and Bader charges (96 atoms): 293 s on 8 vCPUs (AMD EPYC 9755).", "the phases, bands and saddle relaxed again in r²SCAN, in our DFT code, with steps from PET-MAD (96 atoms): 497 s on 8 vCPUs (AMD EPYC 9755).", "r²SCAN single points in our DFT code, with a search for lower electronic states (96 atoms): 56 s on 8 vCPUs (AMD EPYC 9755).", "the phases, bands and saddle relaxed again in PBEsol, in our DFT code, with steps from PET-MAD (96 atoms): 370 s on 8 vCPUs (AMD EPYC 9755).", "PBEsol single points in our DFT code, with a search for lower electronic states (96 atoms): 36 s on 8 vCPUs (AMD EPYC 9755).", "the phases, bands and saddle relaxed again in LDA, in our DFT code, with steps from PET-MAD (96 atoms): 476 s on 8 vCPUs (AMD EPYC 9755).", "LDA single points in our DFT code, with a search for lower electronic states (96 atoms): 32 s on 8 vCPUs (AMD EPYC 9755).", "HSE06 single points in our DFT code, with a search for lower electronic states (96 atoms): 29 s on one H100.", "r²SCAN+rVV10 single points in our DFT code, with a search for lower electronic states and Berry phases (96 atoms): 108 s on 8 vCPUs (AMD EPYC 9755).", "r²SCAN single points in our DFT code, with a search for lower electronic states and Berry phases (96 atoms): 87 s on 8 vCPUs (AMD EPYC 9755).", "PBEsol single points in our DFT code, with a search for lower electronic states and Berry phases (96 atoms): 66 s on 8 vCPUs (AMD EPYC 9755).", "LDA single points in our DFT code, with a search for lower electronic states and Berry phases (96 atoms): 54 s on 8 vCPUs (AMD EPYC 9755)."]}